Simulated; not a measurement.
{"formula": "Sc3Co2Ge4", "space_group": "C2/m", "property": "orbital make-up of the electronic states", "method": {"name": "r²SCAN, with Löwdin's projections of the states", "program": "our DFT code", "known_error": "In our tests on 61 crystals, our DFT code and VASP agreed within 0.05 eV on a centre and 1 point on a share nine times in ten, but another choice of orbitals often changes a share by 10 to 60% of itself, and typically moves a centre by 0.1 eV, or by 0.3 for an early metal's d and 0.7 for a metal's p."}, "notes": ["Our DFT code projects the states on free atoms' orbitals, made orthogonal by Löwdin's method, and our own script averages over energy, so counts and shares are approximate.", "A shell's centre is the mean energy of the middle 80% of its filled states, over all its element's atoms, and its marks are the means around their 10% and 90% points. Its count includes its share of the bonds, so a formally empty shell has one too.", "Energies are from the Fermi level, and states are counted down to −12 eV, or −17 for Sc 3d, Ge 4s and Ge 4p. A shell may have gaps between its marks, so its centre is a mean and needn't be a level. Weight in a distant band can pull a mark far out, and the centre too.", "Densities of states are of both spins, and are converged to about 5%, except beside narrow peaks and in dips. Those at the Fermi level are averaged over about 0.1 eV, so beside a steep edge they take in its tail.", "The rest of the states lies in shells that aren't named, such as most elements' outer s, or in no orbital, as between the atoms. Most metals' empty p shells aren't projected on, so their neighbours' counts and shares take in part of that weight.", "The d shell of Sc is wide enough to take in part of the neighbours' states, so its weight in the filled states and at the Fermi level can be too high.", "The remaining notes are on the crystal's structure and ground state.", "r²SCAN can give a metal moments that are too large, or that the real one lacks, and can choose the wrong order."], "values": {"filled_shells": {"Sc 3d": {"electrons_per_atom": 1.9, "centre_eV": -2.14, "lower_mark_eV": -6.8, "upper_mark_eV": -0.3}, "Co 3d": {"electrons_per_atom": 7.9, "centre_eV": -2.08, "lower_mark_eV": -3.7, "upper_mark_eV": -0.7}, "Ge 4s": {"electrons_per_atom": 1.4, "centre_eV": -9.2, "lower_mark_eV": -11.2, "upper_mark_eV": -4.9}, "Ge 4p": {"electrons_per_atom": 3.1, "centre_eV": -3.39, "lower_mark_eV": -6.5, "upper_mark_eV": -1.2}}, "states_at_the_fermi_level_per_eV_per_atom": 0.53, "mean_states_per_eV_per_atom_in_ranges_from_the_fermi_level": {"−1.5 to 0 eV": 0.72, "−0.3 to 0 eV": 0.53, "0 to 0.3 eV": 0.47, "0 to 1.5 eV": 0.52}, "shares_at_the_fermi_level_percent": {"Sc 3d": 44, "Co 3d": 33, "Ge 4p": 17, "Ge 4s": 1, "the rest": 5}, "states_at_the_fermi_level_per_eV_per_atom_of_its_element": {"Sc 3d": 0.7, "Co 3d": 0.78, "Ge 4s": 0.017, "Ge 4p": 0.2}}, "structure": {"cell": {"a": 10.139, "b": 4.021, "c": 7.69, "beta": 109.04}, "sites": [["Sc", "2a", 0, 0, 0], ["Sc", "4i", 0.3704, 0, 0.3108], ["Co", "4i", 0.3122, 0, 0.6312], ["Ge", "4i", 0.0863, 0, 0.3975], ["Ge", "4i", 0.2937, 0, 0.9248]], "relaxed_in": "r²SCAN", "starting_structure": "a calculated one from the Alexandria database"}, "ground_state": {"method": "r²SCAN", "program": "our DFT code", "energy_above_hull_meV_per_atom": 0, "magnetic_order": "antiferromagnetic"}, "notes_on_the_results": {"notes": ["Within 1.5 eV of the Fermi level the density of states, per eV and atom and averaged over about 0.1 eV, is highest (1.11) at −1.45 eV. Within 1.5 eV of the Fermi level it is lowest (0.44) at +0.35 eV."]}, "run_times": {"this_property": ["Our DFT code, r²SCAN single point with density of states (18 atoms, 175 k-points, 1,053-point k-mesh for the density of states, spin-polarised): 3.1 min on 16 vCPUs (AMD EPYC)."]}}